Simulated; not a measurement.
{"formula": "Cs2USb2S6", "space_group": "C2/m", "property": "Mössbauer parameters", "of": {"nucleus": "121Sb"}, "method": {"name": "r²SCAN+rVV10", "program": "dft", "known_error": "In our tests its isomer shifts missed 16 measured ones by 0.5 mm/s on average, and its quadrupole couplings missed 83 measured ones of various elements, three of them Sb's, by 10% in the median."}, "notes": ["The parameters are for atoms at rest. Velocities are for the γ ray of 37.13 keV. The coupling is eQVzz, for the ground level's tabulated quadrupole moment Q of −543 mb (Stone, IAEA, INDC(NDS)-0833, 2021).", "The isomer shift is against InSb, from the density at the nucleus by a straight line that is fitted to the measured shifts of 16 sites. In our tests that line put InSb itself at +0.47 mm/s, and not at zero. How well it ranks similar crystals hasn't been tested.", "Spin–orbit coupling is left out, which can move the gradients at and beside U and Sb. In our tests it moved some heavy elements' by next to nothing, and Bi's in Bi₂Se₃ by over half.", "The remaining notes are on the crystal's structure and ground state.", "Without spin–orbit coupling, a narrow gap in r²SCAN+rVV10 of a compound of Sb, Te, Hg or Tl can be too wide as well as too narrow.", "With spin–orbit coupling a gap in r²SCAN+rVV10 is usually too narrow, so it needn't be nearer the real one than the gap without."], "values": {"sites": {"Sb": {"isomer_shift_mm_per_s": -2.83, "quadrupole_coupling_mm_per_s": 13.47, "Vzz_1e21_V_per_m2": -30.7, "asymmetry": 0.5, "Vzz_axis": "at 70° to its shortest bond (to S)"}}}, "structure": {"cell": {"a": 15.414, "b": 7.14, "c": 7.533, "beta": 117.29}, "sites": [["Cs", "4i", 0.2424, 0, 0.7738], ["U", "2a", 0, 0, 0], ["Sb", "4i", 0.4558, 0, 0.6317], ["S", "4i", 0.1658, 0, 0.2611], ["S", "8j", 0.065, 0.2541, 0.8323]], "relaxed_in": "r²SCAN+rVV10", "starting_structure": "a calculated one from the Alexandria database"}, "ground_state": {"method": "r²SCAN+rVV10", "program": "dft", "energy_above_hull_meV_per_atom": 138, "magnetic_order": "none"}, "notes_on_the_results": {"notes": ["By Löwdin's projections, Sb's valence shell holds 1.73 s and 2.67 p electrons, of which the p orbital along the axis of Vzz holds 1.12 electrons, and the two across it 0.77 each on average. These counts move charge from anions to cations, so they compare only between sites with like neighbours, and to about 0.03 electron. In our tests such counts followed large changes of a gradient, but not always those of about 10%. In a few test crystals an s electron was worth about −19 mm/s of shift, and a p electron +1."]}, "run_times": {"this_property": ["r²SCAN+rVV10 single point with electric field gradients (11 atoms, 120 k-points): 20 s on 16 vCPUs (Intel Xeon).", "r²SCAN+rVV10 single point (11 atoms, 120 k-points): 20 s on 16 vCPUs (Intel Xeon).", "Together these used 11 vCPU-minutes."]}}